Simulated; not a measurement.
{"formula": "NdCuW2O8", "space_group": "P-1", "property": "surface energy and band edges", "of": {"face": "(1 0 1)", "termination": "O, with O at 0.32 Å, O at 0.65 Å and W at 1.05 Å beneath it as cut"}, "method": {"name": "r²SCAN on a slab", "program": "our DFT code"}, "notes": ["The slab is bare and stoichiometric. A learned potential (PET-OMat) chose its cut and starting positions, from which r²SCAN relaxed it.", "The values leave out spin–orbit coupling.", "The remaining notes are on the crystal's structure and ground state.", "Nd is calculated as trivalent, with its 4f electrons held in the core, so their moment and levels are left out. Its PAW file is pslibrary's, regenerated with an added f projector that was set by agreement with VASP.", "r²SCAN binds monovalent Cu in oxides too weakly against divalent Cu and the metal, by about 0.1 eV for each Cu atom in our test against measurement. So it makes Cu₂O unstable against CuO and Cu, though the real one is stable.", "r²SCAN puts Cu's and Ag's filled d levels too high, so such a compound's gap is typically 0.8 to 1.5 eV too narrow, and can close.", "The ground state's values with spin–orbit coupling are our DFT code's without it, plus the changes that VASP finds in r²SCAN, since our DFT code can't add it with our PAW files that hold 4f electrons in the core."], "caution": "Some of these results are doubtful; see the notes after them.", "values": {"surface_energy_J_per_m2": null, "ionisation_energy_eV": null, "electron_affinity_eV": null}, "structure": {"cell": {"a": 4.984, "b": 6.048, "c": 6.256, "alpha": 109.22, "beta": 92.51, "gamma": 111.18}, "sites": [["Nd", "1a", 0, 0, 0], ["Cu", "1f", 0.5, 0, 0.5], ["W", "2i", 0.2435, 0.4772, 0.6652], ["O", "2i", 0.0266, 0.6879, 0.66], ["O", "2i", 0.0126, 0.2579, 0.7756], ["O", "2i", 0.4641, 0.2976, 0.5224], ["O", "2i", 0.5068, 0.2759, 0.0836]], "relaxed_in": "r²SCAN", "starting_structure": "a calculated one from the Materials Project", "slab": {"atoms": 48, "thickness_A": 13.2, "surface_cell": {"a": 6.05, "b": 8.17, "gamma": 91.8}}}, "ground_state": {"method": "r²SCAN", "program": "our DFT code", "energy_above_hull_meV_per_atom": 35, "magnetic_order_without_4f_moments": "none"}, "notes_on_the_results": {"notes": ["More than 3.5 Å below the face, neighbouring atoms move 0.5 Å against each other as the slab relaxes, so it may no longer be a piece of this crystal. So its figures are unreliable, and none is given as a value.", "The cut breaks 4.1 Nd–O (2.39 Å) and 4.1 W–O (2.10 Å) bonds per nm², besides 4.1 Cu–O (2.63 Å) contacts, for the two new faces together."], "on_the_method": {"known_error": "None applies, since it gives no value."}}, "run_times": {"this_property": ["The learned potential PET-OMat, first guess at the structure, which DFT may not use (12 atoms): 14 s on 4 vCPUs (AMD EPYC).", "The learned potential PET-OMat, screening and relaxations of candidate slabs, 3 runs (at most 128 atoms): from 2.7 min (1 face) to 9.2 min (13 faces) on 16 vCPUs, summing to 15 min.", "Our DFT code, r²SCAN relaxation in a fixed cell, 7 runs (cell with vacuum): from 31 s (48 atoms, 6 k-points, 8 steps) to 66 s (72 atoms, 9 k-points, 10 steps) on 16 vCPUs, summing to 4.8 min.", "Our DFT code, r²SCAN single point, 11 runs: from 7 s (48 atoms, 4 k-points, cell with vacuum) to 45 s (48 atoms, 12 k-points, cell with vacuum) on 16 vCPUs, summing to 4.0 min.", "Our DFT code, r²SCAN single point, 2 runs (12 atoms, 96 k-points): 10 to 17 s each on 4 vCPUs (Intel Xeon).", "Our DFT code, r²SCAN single point with band energies, 3 runs (72 atoms, 12 k-points, cell with vacuum): from 47 s to 72 s (both of those: bands at 20 k-points) on 16 vCPUs, summing to 3.1 min.", "Our DFT code, r²SCAN single point with band energies, 2 runs (12 atoms, bands at 1 k-point): 8 s (48 k-points) and 12 s (120 k-points) on 4 vCPUs (AMD EPYC).", "Our DFT code, HSE06 single point with band energies (12 atoms, 120 k-points, bands at 3 k-points): 2.2 min on 16 vCPUs (AMD EPYC).", "Our DFT code, HSE06 single point, 3 runs (48 atoms, 4 k-points, cell with vacuum): 17 to 21 min each on 16 vCPUs (AMD EPYC), summing to 58 min.", "Together these used 23 vCPU-hours.", "These runs were for 4 cuts of its faces together."]}}